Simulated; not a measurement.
{"formula": "BiSF", "space_group": "P3m1", "property": "orbital make-up of the electronic states", "method": {"name": "r²SCAN+rVV10, with Löwdin's projections of the states", "program": "our DFT code", "known_error": "In our tests on 61 crystals, our DFT code and VASP agreed within 0.05 eV on a centre and 1 point on a share nine times in ten, but another choice of orbitals often changes a share by 10 to 60% of itself, and typically moves a centre by 0.1 eV, or by 0.3 for an early metal's d and 0.7 for a metal's p."}, "notes": ["Our DFT code projects the states on free atoms' orbitals, made orthogonal by Löwdin's method, and our own script averages over energy, so counts and shares are approximate.", "A shell's centre is the mean energy of the middle 80% of its filled states, over all its element's atoms, and its marks are the means around their 10% and 90% points. Its count includes its share of the bonds, so a formally empty shell has one too.", "What a shell has below the lowest energy that is counted, as in the 2s bands of N, O and F, is left out, so its count can be short.", "Energies are from the valence-band top, and states are counted down to −12 eV, or −17 for Bi 6s. A shell may have gaps between its marks, so its centre is a mean and needn't be a level. Weight in a distant band can pull a mark far out, and the centre too.", "The shares of the highest filled and the lowest empty state are means over any states that are degenerate with them. Those within 0.3 eV can differ, since a flatter band nearby can outweigh that state.", "The rest of the states lies in shells that aren't named, such as most elements' outer s, or in no orbital, as between the atoms.", "These states are calculated without spin–orbit coupling, which would split Bi 6p.", "The remaining notes are on the crystal's structure and ground state.", "Without spin–orbit coupling, the gap in r²SCAN+rVV10 of a compound of Pb, Bi or Po can be far wider than the real one, as it is in PbTe and Bi₂Te₃.", "With spin–orbit coupling a gap in r²SCAN+rVV10 is usually too narrow, so it needn't be nearer the real one than the gap without."], "caution": "The crystal's structure or ground state is in some doubt; see the notes after the results.", "structure": {"cell": {"a": 4.012, "c": 4.305}, "sites": [["Bi", "1a", 0, 0, 0], ["S", "1b", "1/3", "2/3", 0.3455], ["F", "1c", "2/3", "1/3", 0.8399]], "relaxed_in": "r²SCAN+rVV10", "starting_structure": "a calculated one from the Alexandria database"}, "values": {"filled_shells": {"Bi 6s": {"electrons_per_atom": 1.9, "centre_eV": -9.18, "lower_mark_eV": -12.5, "upper_mark_eV": -1.8}, "Bi 6p": {"electrons_per_atom": 1.6, "centre_eV": -3.21, "lower_mark_eV": -6.2, "upper_mark_eV": -0.9}, "S 3p": {"electrons_per_atom": 4.6, "centre_eV": -1.57, "lower_mark_eV": -4.4, "upper_mark_eV": -0.6}, "F 2p": {"electrons_per_atom": 5.6, "centre_eV": -4.21, "lower_mark_eV": -5.5, "upper_mark_eV": -1.8}}, "shares_within_0.3_eV_of_the_valence_band_top_percent": {"S 3p": 80, "Bi 6s": 11, "Bi 6p": 5, "F 2p": 2, "the rest": 2}, "shares_within_0.3_eV_of_the_conduction_band_bottom_percent": {"Bi 6p": 68, "S 3p": 10, "F 2p": 4, "Bi 6s": 1, "the rest": 19}, "shares_of_the_highest_filled_state_percent": {"S 3p": 84, "Bi 6s": 14, "F 2p": 1, "the rest": 1}, "shares_of_the_lowest_empty_state_percent": {"Bi 6p": 69, "S 3p": 8, "F 2p": 4, "the rest": 20}}, "ground_state": {"method": "r²SCAN+rVV10", "program": "our DFT code", "energy_above_hull_meV_per_atom": 73, "magnetic_order": "none"}, "notes_on_the_results": {"notes": ["The remaining notes are on the crystal's structure and ground state.", "The crystal's relaxation moved far from the starting structure."]}, "run_times": {"this_property": ["Our DFT code, r²SCAN+rVV10 single point with density of states (3 atoms, 294 k-points, 3,328-point k-mesh for the density of states): 36 s on 4 vCPUs (Intel Xeon)."]}}